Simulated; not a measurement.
{"formula": "Ba2YGaTe5", "space_group": "Cmc2_1", "property": "relaxed structure and ground state", "method": {"name": "r²SCAN+rVV10", "program": "dft", "spin_orbit_shift_from": {"band gap": "r²SCAN+rVV10+SOC", "formation energy": "r²SCAN+rVV10+SOC"}, "in_general": "The crystal is relaxed with density functional theory in a plane-wave PAW code, using r²SCAN+rVV10, with spin. That is r²SCAN, a meta-GGA functional, with the nonlocal rVV10 term for dispersion forces. DFT starts from a learned potential's guess (PET-MAD or PET-OMat) where that lies near the starting structure, and from the starting structure too where the guess goes far. A few collinear magnetic orders are tried wherever a moment survives, and the relaxation keeps the starting symmetry unless such an order lowers it. All this is at 0 K, for perfectly ordered crystals, without zero-point energy, spin–orbit coupling or a Hubbard U."}, "values": {"volume_Å3_per_atom": 35.39, "density_g_per_cm3": 5.58, "formation_energy_eV_per_atom": -1.552, "cohesive_energy_eV_per_atom": 4.26, "band_gap_eV": 0.7, "least_direct_gap_eV": 0.7, "formation_energy_with_spin_orbit_eV_per_atom": -1.544, "band_gap_with_spin_orbit_eV": 0.47, "magnetic_order": "none"}, "structure": {"cell": {"a": 4.467, "b": 20.16, "c": 14.149}, "sites": [["Ba", "4a", 0, 0.1215, 0], ["Ba", "4a", 0, 0.1268, 0.3612], ["Y", "4a", 0, 0.204, 0.6625], ["Ga", "4a", 0, 0.4405, 0.2609], ["Te", "4a", 0, 0.0439, 0.653], ["Te", "4a", 0, 0.2969, 0.0175], ["Te", "4a", 0, 0.3126, 0.3168], ["Te", "4a", 0, 0.3518, 0.6795], ["Te", "4a", 0, 0.4984, 0.9207]], "relaxed_in": "r²SCAN+rVV10", "starting_structure": "a measured one from the Crystallography Open Database", "before_relaxation": {"space_group": "Cmc2_1", "cell": {"a": 4.441, "b": 20.035, "c": 14.053}, "sites": [["Ba", "4a", 0, 0.1209, 0], ["Ba", "4a", 0, 0.1275, 0.3618], ["Y", "4a", 0, 0.2049, 0.6622], ["Ga", "4a", 0, 0.4413, 0.2583], ["Te", "4a", 0, 0.0449, 0.6501], ["Te", "4a", 0, 0.296, 0.0171], ["Te", "4a", 0, 0.3128, 0.3164], ["Te", "4a", 0, 0.3527, 0.6797], ["Te", "4a", 0, 0.4982, 0.919]]}}, "measured": ["Measured at 153 K: a = 4.441 Å, b = 20.035 Å and c = 14.053 Å (Yin et al., Inorganic Chemistry, 2012; COD 4330899). The relaxed volume is 1.9% larger. In the measured cell, the relaxed fractional coordinates put every atom within 0.04 Å of its measured place."], "notes_on_the_results": {"notes": ["Relaxed Ba₂YGaTe₅: space group Cmc2_1, 18 atoms in the primitive cell, 35.39 Å³ per atom, 5.58 g/cm³", "Neighbours: Ba1 has 8 Te at 3.42 to 3.97 Å. Ba2 has 7 Te at 3.43 to 3.80 Å [2 more Te at 4.45 to 4.53 Å]. Y has 6 Te at 2.99 to 3.23 Å [YTe₆ octahedron, angles 86 to 95°]. Ga has 4 Te (1 at 2.58, 1 at 2.70 and 2 at 2.72 Å) [GaTe₄ tetrahedron, angles 102 to 116°]. Te1 has 2 Ga at 2.72 Å (110° apart), 1 Y at 3.23 Å and 1 Ba at 3.97 Å. Te2 has 2 Y at 3.03 Å (95° apart) and 3 Ba (2 at 3.50 and 1 at 3.54 Å). Te3 has 1 Ga at 2.70 Å, 2 Y at 3.14 Å and 3 Ba (2 at 3.67 and 1 at 3.80 Å). Te4 has 1 Y at 2.99 Å and 4 Ba (2 at 3.42 and 2 at 3.43 Å). Te5 has 1 Ga at 2.58 Å and 4 Ba (2 at 3.47 and 2 at 3.52 Å). The shortest Y–Ga distance is 3.93 Å.", "Formation energy: −1.552 eV per atom, from bcc Ba (space group Im-3m), hcp Y (space group P6_3/mmc, ferromagnetic in r²SCAN+rVV10, unlike the real metal; the moments lower it by about 40 meV per atom), α-Ga (space group Cmce) and trigonal Te (space group P3_121).", "Magnetism: no moments survive from a start with parallel spins.", "Band gap (r²SCAN+rVV10): 0.70 eV, direct, at Γ.", "Band gap in r²SCAN+rVV10, with spin–orbit coupling: 0.47 eV, against 0.70 eV without it. With it the gap is direct, or nearly so.", "In r²SCAN+rVV10 the coupling raises the formation energy by 0.008 eV per atom, to −1.544."]}, "run_times": {"this_calculation": ["r²SCAN+rVV10 single point, 2 runs (18 atoms, 20 k-points): 40 s and 58 s (spin-polarised) on 4 vCPUs (Intel Xeon).", "r²SCAN+rVV10 single point (18 atoms, 80 k-points): 23 s on 16 vCPUs (AMD EPYC).", "r²SCAN+rVV10 relaxation, 2 runs (18 atoms): 30 s (81 k-points, 2 steps) and 34 s (40 k-points, 8 steps) on 16 vCPUs (AMD EPYC).", "r²SCAN+rVV10 single point with band energies, 2 runs (18 atoms, 40 k-points): 19 s (bands at 16 k-points) and 66 s (bands at 66 k-points) on 16 vCPUs.", "r²SCAN+rVV10+SOC single point with band energies, 2 runs (18 atoms, 20 k-points): 74 s (bands at 8 k-points) and 74 s (with a search for the band edges over many further k-points) on 16 vCPUs.", "Together these used 92 vCPU-minutes."]}}